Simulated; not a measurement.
{"formula": "AgBSe2", "space_group": "I-42d", "property": "point defect", "of": {"defect": "B on Se's site"}, "method": {"name": "r²SCAN supercell at one k-point, searched from several starting structures in PBEsol, corrected for its size, and set against HSE06's band edges", "program": "VASP 6.6.1, with our DFT code for the band edges and the permittivity, and pydefect 0.10.1 for the correction"}, "notes": ["Charges from +1 to −3 were calculated, in a supercell of 48 atoms whose images lie 10.2 Å apart. There, at one mean-value k-point, away from Γ, VASP relaxed 15 defect structures with PBEsol, and then, with r²SCAN, the best at each charge that the defect held. A relaxation stops, often at its first step in the second functional, once it is predicted to gain under 4 meV more in the first or 8 meV in the second, and that gain is counted. One that runs out of steps may have up to 50 meV left. The size correction (after Kumagai and Oba) uses a static permittivity of 9.3 to 10.8 by axis.", "Only the nearest neighbours are listed, so longer bonds may be left out.", "The remaining notes are on the crystal's structure and ground state.", "r²SCAN puts Cu's and Ag's filled d levels too high, so such a compound's gap is typically 0.6 to 1.1 eV too narrow, and can close."], "caution": "Some of these results are doubtful; see the notes after them.", "structure": {"cell": {"a": 5.79, "c": 9.119}, "sites": [["Ag", "4a", 0, 0, 0], ["B", "4b", 0, 0, 0.5], ["Se", "8d", 0.3302, 0.25, 0.125]], "relaxed_in": "r²SCAN", "starting_structure": "a calculated one from the Alexandria database"}, "values": {"stable_charges": null, "transition_levels": null, "formation_energy_with_fermi_level_at_valence_band_top_eV": null, "formation_energy_with_fermi_level_in_mid_gap_eV": null}, "ground_state": {"method": "r²SCAN", "program": "our DFT code", "energy_above_hull_meV_per_atom": 54, "magnetic_order": "none"}, "notes_on_the_results": {"notes": ["The band edges are HSE06's, by our DFT code, 2.6 eV apart. Aligned by the mean electrostatic potential, HSE06's valence-band top lies 0.35 eV below r²SCAN's, and its conduction-band bottom 0.13 eV above r²SCAN's, whose gap is 2.13 eV with the supercell's settings. Unless it is said below, a deep level stays put while those edges move, so its depth changes by that edge's shift.", "The defect's levels aren't settled, since at a charge of −2 and −3 the whole cell rearranged. Started from the same rearrangement, the perfect supercell gains nothing that matters in PBEsol, so the rearrangement is the defect's own, and reaches too far for this cell.", "The study goes on without counting those runs of the defect, so none of the numbers below is settled. That leaves no calculated state at a charge of −2 and −3, though one there may be stable. It may lie far lower, so any formation energy below may be far too high, and any charge beyond those that were calculated is a guess. As the Fermi level rises through the gap, the defect's charge goes from +1 to −1. (+1/−1) lies 1.09 eV above the valence-band top and 1.53 eV below the conduction-band bottom. It takes more than one electron at once, but there the charge 0 lies 0.06 eV higher, so near that a negative U isn't shown.", "At a charge of −1, it has 2 B at 1.70 Å and 2 Ag at 2.28 Å, where Se had 2 B at 2.09 Å and 2 Ag at 2.66 Å, and lies 0.4 Å off the site, and 2 Ag atoms have moved 0.7 Å towards the defect's site. At a charge of +1, it has 2 B at 1.73 to 1.85 Å, 1 Se at 1.98 Å and 2 Ag at 2.29 to 2.51 Å, where Se had 2 B at 2.09 Å and 2 Ag at 2.66 Å, and lies 0.6 Å off the site, and one Se atom has moved 1.0 Å towards the defect's site.", "Formation energy, not settled: 2.56 eV with the Fermi level in mid-gap (1.69 eV at the valence-band top and 1.25 eV at the conduction-band bottom), under the conditions of growth that favour the defect most, with chemical potentials, counted from the elements at 0 K, of −0.37 eV for B and −0.11 eV for Se, in equilibrium with solid BSe from our own calculations and solid BSe₂ from the Materials Project. These energies put the crystal 54 meV per atom above its competing phases of other formulas, so it is taken as level with them, which narrows the chemical potentials' range or fixes them.", "At a charge of +1 the defect can capture an electron from the conduction-band bottom, which frees 1.47 eV. Its luminescence isn't settled, since its levels aren't, so these numbers are only for information. The atoms then move, by 14.1 amu^½ Å in mass-weighted distance, and give 0.11 eV to phonons, so the emission peaks at 1.35 eV. Of that relaxation, 0.05 eV is the correction for the cell's size, mostly for the ions' polarisation beyond it. The motion and its forces are only those within the cell. They relax too little within the cell for the phonons' energy to be told from noise, but by a classical estimate the band is 0.18 eV wide at half its height at 300 K. As it came, that energy is 84 meV, for a Huang–Rhys factor of 1.3, which is only for information. The two states' parabolas cross 4.0 eV up, which is the classical barrier to capture without light. Any error in HSE06's gap passes into these energies. This capture is at the level (+1/0), 1.15 eV above the valence-band top and 1.47 eV below the conduction-band bottom. That isn't among the levels above, since the state at a charge of 0 misses being stable by 0.06 eV where it comes nearest. In that state, with one unpaired electron and 50% of the atoms' spin on one B and two Ag, it has 2 B at 1.71 Å and 2 Ag at 2.34 Å, where Se had 2 B at 2.09 Å and 2 Ag at 2.66 Å, and lies 0.4 Å off the site.", "At a charge of 0, −2 and −3 at least one starting structure didn't settle, or rearranged the whole cell, and is left out.", "These further numbers aren't settled. States at a charge of −2 and −3 aren't counted, since the whole cell rearranged. If they are counted, then by r²SCAN's own states, at +1, 0, −1, −2 and −3, (−1/−2) lies 1.22 eV above the valence-band top, and (−2/−3) lies 1.06 eV below the conduction-band bottom. The formation energy in mid-gap is then 2.47 eV, under the conditions of growth that favour the defect most."], "on_the_method": {"known_error": "This sort of defect wasn't checked systematically, but donors' levels deeper than 0.1 eV were 0.4 eV from measured ones on average, and anion vacancies' 0.6 eV; formation energies were 0.5 eV off for Schottky and Frenkel pairs, nearly all in halides, and a like calculation of neutral oxygen vacancies was 0.8 eV off."}}, "run_times": {"this_property": ["Our DFT code, r²SCAN single point (8 atoms, 75 k-points): 8 s on 4 vCPUs (Intel Xeon Platinum 8488C).", "Our DFT code, HSE06 single point with band energies (8 atoms, 75 k-points, bands at 5 k-points): 72 s on 16 vCPUs (Intel Xeon).", "Our DFT code, r²SCAN single point with band energies (8 atoms, 5×5×5 k-mesh, bands at 4 k-points): 7 s on 4 vCPUs (Intel Xeon).", "Our DFT code, r²SCAN DFPT Γ-point phonons, permittivity and Born charges with their ground state (8 atoms, 5×5×5 k-mesh, further k-points of its own for the field's response): 32 s on 16 vCPUs (AMD EPYC).", "pydefect, finite-size charge corrections, 18 runs: 2 to 3 s each on 4 vCPUs (AMD EPYC), summing to 44 s.", "Its runs, timed or not, include those on the perfect crystal, and any on an element, but not those behind its hull of competing phases."]}}